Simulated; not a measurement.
{"formula": "Pr5Si2O8(SeO3)3F", "space_group": "P-1", "property": "point defect", "of": {"defect": "Mg on Pr's site", "site": ["Pr", "2i", 0.3107, 0.9197, 0.1441]}, "method": {"name": "r²SCAN supercell at one k-point, searched from several starting structures in PBEsol, corrected for its size, and set against HSE06's band edges", "program": "VASP 6.6.1, with our DFT code for the band edges and the permittivity, and pydefect 0.10.1 for the correction", "known_error": "Twenty-four acceptors' levels were 0.26 eV from measured ones on average, and mostly too deep, and localised holes were up to 0.8 eV too deep; formation energies were 0.5 eV off for Schottky and Frenkel pairs, nearly all in halides, and a like calculation of neutral oxygen vacancies was 0.8 eV off."}, "notes": ["Aligned by the mean electrostatic potential, HSE06's valence-band top lies 0.70 eV below r²SCAN's, and its conduction-band bottom 0.37 eV above r²SCAN's, whose gap is 4.52 eV with the supercell's settings. The 4f electrons of Pr are held in the core, so any band edge, level or trapping that they would bring is left out. Unless it is said below, a deep level stays put while those edges move, so its depth changes by that edge's shift.", "The competing phases have Pr only as trivalent, so a real phase with another valence could raise the defect's least cost.", "A real Pr ion may take a hole itself, and turn tetravalent, so a state or level that has holes on other atoms may not be real.", "This Mg has no valence electron left to give once the defect's charge is −1, so at +3 the further holes are on the host's atoms. Only the nearest neighbours are listed, so longer bonds may be left out. HSE06 often makes so wide a gap too narrow, by a few tenths of an eV or, in the widest, by over 2 eV, so levels may lie further from one edge or both than is given, and one just inside the true gap may be missed. The edges' error also passes into the formation energies of charged states, and of those with a shallow or localised carrier.", "The remaining notes are on the crystal's structure and ground state.", "Pr is calculated as trivalent, with its 4f electrons held in the core, so their moment and levels are left out. Its PAW file is pslibrary's, regenerated with an added f projector that was set by agreement with VASP.", "Pr's filled 4f level can really lie above the anions' bands, and narrow the gap greatly.", "The gap in r²SCAN is usually too narrow, unless a real 4f level lies inside it."], "caution": "Some of these results are doubtful; see the notes after them.", "values": {"host_band_gap_eV": 5.58, "stable_charges": null, "transition_levels": [{"charges": "+3/+2", "above_valence_band_eV": null, "below_conduction_band_eV": null}, {"charges": "+2/+1", "above_valence_band_eV": null, "below_conduction_band_eV": null}, {"charges": "+1/0", "above_valence_band_eV": null, "below_conduction_band_eV": null}, {"charges": "0/-1", "above_valence_band_eV": 1.39, "below_conduction_band_eV": 4.19, "kind": "hole localised at the defect"}], "formation_energy_with_fermi_level_at_valence_band_top_eV": {"+3": -0.33, "+2": null, "+1": null, "0": 2.24, "-1": 3.63}, "formation_energy_with_fermi_level_in_mid_gap_eV": 0.84, "growth_for_these_energies": {"favours_the_defect": "most", "chemical_potentials_from_elements_at_0_K_eV": {"Mg": -5.13, "Pr": -8.16}, "in_equilibrium_with": ["O₂ gas at 1000 K and 1 bar", "solid Pr₂(SeO₃)₃ from the Materials Project", "solid MgSiO₃ from the Materials Project", "solid Mg₂(SeO₃)F₂ (structure by analogy)", "solid Mg₅Si₂O₈F₂ from the Materials Project"]}, "unpaired_electrons_outside_4f_shells": {"+3": 0, "0": 1, "-1": 0}, "capture_of_a_carrier": {"charge_before": 0, "captures": "electron", "zero_phonon_line_eV": 4.19, "relaxation_energy_eV": 1.33, "mean_phonon_energy_meV": 62, "huang_rhys_factor": null, "classical_barrier_to_nonradiative_capture_eV": 1.53, "emission_peak_if_radiative_eV": 2.86, "emission_width_at_300_K_eV": 0.74}}, "structure": {"cell": {"a": 7.059, "b": 9.865, "c": 12.927, "alpha": 70.55, "beta": 76.87, "gamma": 69.47}, "sites": [["Pr", "2i", 0.0951, 0.1365, 0.3961], ["Pr", "2i", 0.298, 0.9738, 0.7365], ["Pr", "2i", 0.2983, 0.4185, 0.6228], ["Pr", "2i", 0.3107, 0.9197, 0.1441], ["Pr", "2i", 0.3524, 0.4701, 0.2605], ["Si", "2i", 0.1183, 0.7229, 0.3832], ["Si", "2i", 0.4779, 0.7941, 0.5287], ["Se", "2i", 0.0836, 0.6273, 0.8386], ["Se", "2i", 0.0869, 0.226, 0.8924], ["Se", "2i", 0.464, 0.2932, 0.0264], ["O", "2i", 0.0214, 0.9053, 0.3448], ["O", "2i", 0.0227, 0.0852, 0.8733], ["O", "2i", 0.0296, 0.6277, 0.3326], ["O", "2i", 0.0896, 0.6615, 0.5178], ["O", "2i", 0.0944, 0.8019, 0.7617], ["O", "2i", 0.0961, 0.3772, 0.2289], ["O", "2i", 0.143, 0.1614, 0.0221], ["O", "2i", 0.2456, 0.905, 0.526], ["O", "2i", 0.293, 0.5151, 0.78], ["O", "2i", 0.3224, 0.1947, 0.8112], ["O", "2i", 0.3542, 0.6904, 0.3185], ["O", "2i", 0.3626, 0.6732, 0.0881], ["O", "2i", 0.3778, 0.1703, 0.587], ["O", "2i", 0.4284, 0.1968, 0.3692], ["O", "2i", 0.4388, 0.692, 0.8711], ["O", "2i", 0.4537, 0.8987, 0.9499], ["O", "2i", 0.4916, 0.3879, 0.4418], ["F", "2i", 0.3468, 0.0482, 0.2565]], "relaxed_in": "r²SCAN", "starting_structure": "a calculated one from the Materials Project"}, "ground_state": {"method": "r²SCAN", "program": "our DFT code", "energy_above_hull_meV_per_atom": 0, "magnetic_order_without_4f_moments": "none"}, "notes_on_the_results": {"notes": ["Charges from +3 to −1 were calculated, in a supercell of 112 atoms whose images lie 9.9 Å apart. There, at one mean-value k-point, away from Γ, VASP relaxed 21 defect structures with PBEsol, and then, with r²SCAN, the best at each charge that the defect held. A relaxation stops, often at its first step in the second functional, once it is predicted to gain under 4 meV more in the first or 8 meV in the second, and that gain is counted. One that runs out of steps may have up to 50 meV left. The size correction (after Kumagai and Oba) uses a static permittivity of 10.9 to 17.3 by axis. Of three sites it is on the one that is lowest at a charge of −1, by 0.25 and 0.29 eV in PBEsol. Its other charges were started only there, and on another site its levels may differ. Of the five sites that Pr has, only three were calculated.", "The level (+2/+1) isn't settled: at a charge of +2, its electron might trap itself in so polar a crystal, and no distortion that would trap it was calculated. At the level (0/−1) the hole is localised on a single O (one with 3 Pr and 1 Si neighbours). Its energy is taken from the orbital that it empties, in the distorted cell with that orbital filled, since r²SCAN would spread it out, and moves with the valence-band top from r²SCAN to HSE06.", "At a charge of −1, it has 4 O at 2.00 to 2.35 Å and 1 F at 2.01 Å, where Pr had 1 F at 2.33 Å and 8 O at 2.43 to 2.91 Å (of which 4 O are now 2.95 to 3.56 Å away), and lies 0.6 Å off the site. At a charge of +3, it has 1 F at 1.88 Å and 4 O at 2.01 to 2.34 Å, where Pr had 1 F at 2.33 Å and 8 O at 2.43 to 2.91 Å (of which 4 O are now 3.23 to 5.11 Å away), and lies 1.0 Å off the site, and one O atom has moved 2.1 Å away from the defect's site. At a charge of 0 the defect has the localised hole. 73% of its orbital is on one O, with 14% in all on two more O nearby. The first O's bond to Si, of 1.63 Å, lengthens by 0.04 Å, and its 3 bonds to Pr, of 2.47 to 2.75 Å, lengthen by between 0.10 and 0.44 Å. The O moves 0.26 Å relative to those neighbours. Farther out, one Mg at 3.56 Å moves most, by 0.48 Å.", "At a charge of 0 the defect can capture an electron from the conduction-band bottom, which frees 4.19 eV. The atoms then move, by 6.7 amu^½ Å in mass-weighted distance, and give 1.33 eV to phonons, so the emission peaks at 2.86 eV. Of that relaxation, 0.33 eV is the correction for the cell's size, mostly for the ions' polarisation beyond it. The motion and its forces are only those within the cell. By the forces that set off that motion, the phonons' mean energy is 62 meV, and so the Huang–Rhys factor is 22. That makes the band 0.67 eV wide at half its height in the cold, and 0.74 eV at 300 K. The two states' parabolas cross 1.5 eV up, which is the classical barrier to capture without light. Any error in HSE06's gap passes into these energies. Stiff modes rule the phonons' mean energy, and far softer ones the atoms' motion, so that Huang–Rhys factor can't be trusted. The electron is taken from its band's edge, though by this method it first traps itself in this crystal, by 1.42 eV, which would lower the zero-phonon line by as much. In our tests in GaN, this method's emission peaks were 0.15 to 0.9 eV too low.", "These further numbers aren't settled. States at a charge of +2 and +1 aren't counted, since this method can't put a further, loosely held hole on the same footing as the trapped first one. If they are counted, then by r²SCAN's own states, at +3, +2, +1, 0 and −1, without the trapped one, (+3/+2) lies 0.77 eV above the valence-band top, (+2/+1) lies 0.83 eV above the valence-band top and (+1/−1) lies 1.18 eV above the valence-band top.", "There is only a bound on the energy at a charge of +2 and +1, so the levels on either side aren't settled. By this method a hole also traps itself in the perfect crystal, by 0.85 eV, so no more than the rest of its depth binds it to the defect.", "These numbers aren't settled, and are only for information. The charges that came out stable are +3, 0 and −1. With the Fermi level at the valence-band top, the formation energy came out at 5.00 eV or less at a charge of +2 and 10.33 eV or less at +1. A bound isn't a run's energy, but that of the next charge with a weakly bound carrier added. Counted from the valence-band top, the runs put the level (+3/0) at 0.86 eV.", "F₂ and O₂ are taken as no richer than at 1000 K and 1 bar, and all else is at 0 K. With the Fermi level less than 0.11 eV above the valence-band top, or less than 1.95 eV below the conduction-band bottom, its energy is below zero, so it would form until it had pushed the Fermi level back."]}, "run_times": {"this_property": ["Our DFT code, r²SCAN single point (56 atoms, 18 k-points): 17 s on 16 vCPUs (AMD EPYC).", "Our DFT code, HSE06 single point with band energies (56 atoms, 8 k-points, bands at 5 k-points): 8.6 min on 32 vCPUs (AMD EPYC).", "Our DFT code, r²SCAN single point with band energies (56 atoms, 24 k-points, bands at 4 k-points): 16 s on 16 vCPUs (AMD EPYC).", "Our DFT code, r²SCAN DFPT Γ-point phonons, permittivity and Born charges with their ground state (56 atoms, 18 k-points, 32-point k-mesh for the field's response in a reduced basis): 3.9 h on 16 vCPUs (AMD EPYC).", "pydefect, finite-size charge corrections, 34 runs: 2 to 6 s each on 4 vCPUs (AMD EPYC), summing to 99 s.", "Its runs, timed or not, include those on the perfect crystal, and any on an element, but not those behind its hull of competing phases."]}}